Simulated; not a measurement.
{"formula": "Cs3Rb3Zn2O5", "space_group": "Cm", "property": "relaxed structure and formation energy", "method": {"name": "r²SCAN", "program": "dft", "known_error": "On oxides and halides in our tests, it missed measured formation enthalpies by 0.07 eV per atom and volumes by 1% on average. Its competing phases and elements may have used any of our builds. Put on one zero, their energies agreed within 0.13 meV per atom in nine of ten, but about one magnetic run in fifty ended in another state."}, "notes": ["A learned potential took the relaxation's first steps, and DFT finished it. No distortion of lower symmetry was looked for, except any that an order of spins or orbitals brings, so the crystal may be unstable against one.", "The hull is built from a list of measured and predicted phases of these elements, in the same method. Most of those were relaxed by a learned potential and then loosely by DFT, which in a few left the potential's cell as it was.", "A label such as Cs1 counts that element's sites, in the structure's order.", "The formation energy is relative to bcc Cs, bcc Rb, hcp Zn and O₂ molecules.", "Our list of phases has no other structure of this formula, so none was compared.", "The gap of an oxide of Zn, Cd, In or tetravalent Sn in r²SCAN is often half the real one."], "structure": {"cell": {"a": 7.216, "b": 12.195, "c": 7.072, "beta": 94.92}, "sites": [["Cs", "2a", 0, 0, 0], ["Cs", "4b", 0.1504, 0.2595, 0.3262], ["Rb", "2a", 0.3002, 0, 0.6498], ["Rb", "4b", 0.1483, 0.2824, 0.8196], ["Zn", "2a", 0.448, 0, 0.1457], ["Zn", "2a", 0.8332, 0, 0.5257], ["O", "2a", 0.5907, 0, 0.3888], ["O", "4b", 0.3615, 0.1321, 0.0321], ["O", "4b", 0.4458, 0.3676, 0.6073]], "relaxed_in": "r²SCAN", "before_relaxation": {"source": "a calculated one from the Open Quantum Materials Database", "space_group": "Cm", "cell": {"a": 7.149, "b": 12.238, "c": 7.028, "beta": 92.64}, "sites": [["Cs", "2a", 0, 0, 0], ["Cs", "4b", 0.1582, 0.2613, 0.3164], ["Rb", "2a", 0.3105, 0, 0.6371], ["Rb", "4b", 0.1566, 0.2813, 0.8113], ["Zn", "2a", 0.4544, 0, 0.1326], ["Zn", "2a", 0.8467, 0, 0.5152], ["O", "2a", 0.6079, 0, 0.3696], ["O", "4b", 0.3638, 0.1332, 0.0242], ["O", "4b", 0.4573, 0.3663, 0.5975]]}}, "values": {"formation_energy_eV_per_atom": -1.365, "energy_above_hull_meV_per_atom": 14, "cohesive_energy_eV_per_atom": 3.01, "band_gap_eV": 2.05, "gap_is_direct": false, "least_direct_gap_eV": 2.16, "density_g_per_cm3": 4.64, "volume_Å3_per_atom": 23.85, "magnetic_order": "none", "dimensions_of_bonding": 3, "is_polar": true, "nearest_neighbours_Å": {"Zn–O": 1.88, "Rb–O": 2.71, "Cs–O": 3.0}, "neighbours": {"Cs1": "4 O (2 at 3.06 and 2 at 3.21 Å) [CsO₄, all to one side, with angles of 60, 64, 81 and 112°]", "Cs2": "5 O at 3.00 to 3.11 Å", "Rb1": "5 O (1 at 2.91, 2 at 3.02 and 2 at 3.15 Å)", "Rb2": "4 O at 2.71 to 2.91 Å [RbO₄, with angles of 96 to 138°]", "Zn1 and Zn2": "3 O at 1.88 to 1.93 Å [ZnO₃ trigonal plane]", "O1": "2 Zn at 1.93 Å (147° apart), 1 Rb at 2.91 Å and 2 Cs at 3.00 Å", "O2 and O3": "1 Zn at 1.88 Å, 3 Rb at 2.71 to 3.15 Å and 3 Cs at 3.01 to 3.21 Å"}, "shortest_distances_of_other_pairs_Å": {"Cs–Zn": 3.31, "Rb–Zn": 3.41, "Cs–Rb": 3.43, "Cs–Cs": 3.62, "Rb–Rb": 3.69, "Zn–Zn": 3.7}, "lowest_mixture_of_other_formulas": [{"formula": "Cs2Rb4Zn2O5", "space_group": "C2/m", "share_of_atoms": 0.75, "formation_energy_eV_per_atom": -1.379, "structure_is_from": "OQMD"}, {"formula": "Cs4ZnO3", "space_group": "P2_1/c", "share_of_atoms": 0.154, "formation_energy_eV_per_atom": -1.343, "structure_is_from": "the Materials Project"}, {"formula": "Cs2ZnO2", "space_group": "P2_1/c", "share_of_atoms": 0.096, "formation_energy_eV_per_atom": -1.434, "structure_is_from": "the Materials Project"}], "energy_above_that_mixture_meV_per_atom": 14}, "notes_on_the_results": {"notes": ["Through its 3 O, each Zn shares a corner with 1 Zn (Zn–O–Zn 147°). That count leaves out Cs and Rb.", "No moments survive from a start with parallel spins.", "The band gap is indirect, from the zone-boundary point k = (0, 1, 0) to Γ. The least direct gap lies at Γ. Here k is in the reciprocal axes of the conventional cell."]}, "run_times": {"relaxation_and_ground_state": ["The learned potential PET-MAD, first guess at the structure, which DFT may not use (13 atoms): 10 s on 4 vCPUs (Intel Xeon).", "r²SCAN single point, 2 runs (13 atoms): 32 s (32 k-points, spin-polarised) and 71 s (120 k-points) on 4 vCPUs (Intel Xeon).", "r²SCAN relaxation (13 atoms, 32 k-points, 5 steps): 15 s on 16 vCPUs (Intel Xeon).", "r²SCAN single point with band energies (13 atoms, 32 k-points, bands at 77 k-points): 13 s on 16 vCPUs (Intel Xeon).", "r²SCAN single point with band energies (13 atoms, 32 k-points, bands at 10 k-points): 29 s on 4 vCPUs (Intel Xeon).", "Together these used 17 vCPU-minutes."]}}